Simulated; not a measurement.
{"formula": "VSe3", "space_group": "P2_1/m", "property": "refractive index and optical absorption", "method": {"name": "r²SCAN+rVV10 by independent particles, moved to HSE06's gap, without excitons, local fields, phonons or spin–orbit coupling", "program": "dft", "known_error": "We have no test on magnets, and in our tests on 54 other crystals with direct gaps over 1.2 eV, it missed the refractive index measured below the gap by 3% on average."}, "notes": ["HSE06 can open a false gap in a magnetic chalcogenide, pnictide or intermetallic compound of V, Cr, Fe, Co or Ni that is really a metal, or make a real gap far too wide: in one of our tests three times the measured one.", "The onsets share the error of HSE06's gap. In our tests on 44 magnetic insulators of 3d metals, HSE06 missed the measured gap, mostly an edge of absorption, by 0.7 eV on average, and was usually too wide.", "The remaining notes are on the crystal's structure and ground state.", "A non-collinear magnetic order, of which none was calculated, may be lower.", "r²SCAN+rVV10 can choose the wrong magnetic order, or give one to a crystal that really has none."], "caution": "Some of these results are doubtful; see the notes after them.", "structure": {"cell": {"a": 5.214, "b": 3.531, "c": 9.288, "beta": 97.74}, "sites": [["V", "2e", 0.2852, 0.25, 0.1535], ["Se", "2e", -0.1162, 0.25, 0.6722], ["Se", "2e", 0.4506, 0.25, 0.6851], ["Se", "2e", 0.7626, 0.25, 0.0445]], "relaxed_in": "r²SCAN+rVV10", "starting_structure": "a calculated one from the Alexandria database"}, "values": {"refractive_index_at_long_wavelengths": 3.66, "electronic_permittivity": 13.4, "refractive_index_at_589_nm": 4.27, "refractive_index_at_589_nm_by_polarisation": {"nearly perpendicular to the ab plane": 3.63, "at 13° from b": 4.3, "at 15° from a": 4.83}, "birefringence_at_long_wavelengths": 1.073, "birefringence_at_589_nm": 1.204, "abbe_number": null, "onset_of_direct_absorption_at_1_per_μm_eV": 0.98, "onset_above_band_gap_eV": 0.23, "onset_of_direct_absorption_at_10_per_μm_eV": 1.86, "direct_absorption_at_589_nm_per_μm": 15, "efficiency_of_an_ideal_solar_cell_0.5_μm_thick_by_direct_absorption_percent": 20.8}, "ground_state": {"method": "r²SCAN+rVV10", "program": "dft", "energy_above_hull_meV_per_atom": 50, "magnetic_order": "antiferromagnetic"}, "notes_on_the_results": {"notes": ["Every transition is moved up by 0.54 eV, which makes the least direct gap 0.93 eV, as in HSE06. The band gap in HSE06 is 0.75 eV, and without phonons nothing is absorbed between the two.", "The transition across r²SCAN+rVV10's least direct gap is weak: its Kane energy 2|p|²/m is 0.05 eV, as a mean over polarisations. The first transition at that point whose mean Kane energy is 1 eV or more lies 1.84 eV higher.", "Some polarisation reaches 1 per μm at 0.94 eV, and at 1.12 eV all of them do, a spread of 0.18 eV. The first polarisation lies at 12° from a and the last at 12° from b, 77° apart.", "Up to 8 eV, the mean ε₂, smoothed by 0.1 eV, has a peak of 18 at 3.2 eV.", "Light of 589 nm lies above the direct gap, so the index there is the real part of a complex one, which we haven't tested and which can change fast with the wavelength. The mean index rises by 0.3273 from 656 to 486 nm, for an Abbe number of 10.0, which doesn't count, since the crystal absorbs at or near those wavelengths.", "Sunlight (AM1.5G) offers 57.7 mA/cm² above the band gap of 0.75 eV, of which a film 500 nm thick on a mirror, with no reflection at its front, absorbs 48.6 by direct transitions. With only the radiative loss of a perfect absorber with that gap, a film's efficiency would be 20.8%. That is as uncertain as the absorption near the edge.", "The shift exceeds the gap that it corrects, so the strength of the absorption near the edge is uncertain. Where that absorption is strong, the index is uncertain too, even at long wavelengths. In a magnet one shift for all transitions is crude, and those within an ion's own shell, which colour many such crystals, are missing. Its magnetic order, with its orbitals, has less symmetry than the given structure, and so adds to any difference between polarisations. Domains, or warmth, would average that part out. Local fields would lower the index and the absorption most for light polarised perpendicular to its layers. In our tests on four layered semiconductors, that index less the one within the layers was 0.2 to 0.6 too high, so a large birefringence may be half the real one, and a small one many times too small or of the wrong sign.", "The remaining notes are on the crystal's structure and ground state.", "The crystal's relaxation moved far from the starting structure.", "In its magnetic order, a distortion shifts atoms by up to 0.03 Å, which is averaged out in the structure that is given.", "Calculated moments can open a gap as narrow as this crystal's in one that is really a metal, as r²SCAN's do in TaSe₂, though a real gap may also be wider."]}, "run_times": {"this_property": ["HSE06 single point with band energies, 2 runs (32 atoms, 12 k-points, spin-polarised): 2.1 min (bands at 9 k-points) and 2.1 min (bands at 8 k-points) on 32 vCPUs (AMD EPYC).", "PBEsol+U single point, 4 runs (32 atoms, 8 k-points, spin-polarised): 21 to 32 s each on 4 vCPUs (AMD EPYC), summing to 1.7 min.", "PBEsol+U search for the lowest filling of the orbitals (32 atoms, 8 k-points, spin-polarised, light settings): 47 s on 4 vCPUs (AMD EPYC).", "HSE06 single point (32 atoms, 12 k-points, spin-polarised): 82 s on 32 vCPUs (AMD EPYC).", "r²SCAN+rVV10 single point with independent-particle optics (32 atoms, 64 k-points, 412 bands, k·p interpolation between the k-points, spin-polarised): 5.4 min on 16 vCPUs (AMD EPYC).", "r²SCAN+rVV10 single point with independent-particle optics (32 atoms, 64 k-points, 1 k-point for the optics, 79 empty bands, spin-polarised): 5.4 min on 16 vCPUs (AMD EPYC).", "Together these used 6.0 vCPU-hours."]}}